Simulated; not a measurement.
{"formula": "Hf2PtAg3", "space_group": "P4mm", "property": "magnetic ground state among collinear orders", "method": {"name": "r²SCAN", "program": "dft", "known_error": "On metals with no moment on V to Ni or in an f shell in our tests, it told rightly whether a magnet has a net moment or is an antiferromagnet in 4 of 7, gave moments to 7 of 18 that have no magnetic order, and made weak magnets' moments several times too large. Its competing phases and elements may have used any of our builds. Put on one zero, their energies agreed within 0.13 meV per atom in nine of ten, but about one magnetic run in fifty ended in another state."}, "notes": ["The moments are spins alone, and a site's is that within a sphere whose radius is about 0.4 of its atom's shortest bond.", "A label such as Hf1 counts that element's sites, in the structure's order.", "The values with spin–orbit coupling rest on a further run, with no atom moved and the spins started along c. All the others leave it out.", "r²SCAN can give a metal moments that are too large, or that the real one lacks, and can choose the wrong order."], "caution": "Some of these results are doubtful; see the notes after them.", "values": {"magnetic_order": "antiferromagnetic", "kind_of_order_is_decided_in_this_method": false, "net_moment_μB_per_formula_unit": 0.0, "site_moments_μB": {"Hf1": [0.18, -0.18]}, "with_spin_orbit": {"sizes_of_spin_moments_μB": {"Hf": {"from": 0.0, "to": 0.17}}}, "without_it_on_the_same_k_points": {"sizes_of_spin_moments_μB": {"Hf": {"from": 0.0, "to": 0.17}}}, "list_of_orders": [{"order": "the ground state's order (spins opposed in all of the Hf1–Hf1 pairs at 8.81 Å)", "energy_meV_per_magnetic_atom": -0.8}, {"order": "parallel spins", "energy_meV_per_magnetic_atom": 0}, {"order": "no moments", "energy_meV_per_magnetic_atom": 28}]}, "structure": {"cell": {"a": 3.51, "c": 8.793}, "sites": [["Hf", "1a", 0, 0, 0], ["Hf", "1b", 0.5, 0.5, 0.4799], ["Pt", "1a", 0, 0, 0.3359], ["Ag", "1a", 0, 0, 0.6656], ["Ag", "1b", 0.5, 0.5, 0.1617], ["Ag", "1b", 0.5, 0.5, 0.8232]], "relaxed_in": "r²SCAN", "starting_structure": "a calculated one from the Open Quantum Materials Database"}, "ground_state": {"method": "r²SCAN", "program": "dft", "energy_above_hull_meV_per_atom": 83}, "notes_on_the_results": {"notes": ["By their coarse meshes of k-points, the list's energies can be several meV off.", "The magnetic order is undecided, since the lowest states are too close to rank with confidence. The values are for one of them. Spins are parallel out to 7.85 Å, and opposed in all of the Hf1–Hf1 pairs at 8.79 Å and in all at 9.47 Å. The spins form alternating (001) layers, 8.8 Å apart.", "This is the lowest state found from seven collinear starts. The list's distances and energies, per magnetic atom, are from rougher runs with fewer k-points, on the structure relaxed from parallel spins. With the two compared states relaxed and with the full k-points, this state lies 1.0 meV per magnetic atom below parallel spins. The atoms that count as magnetic here are half of the Hf."]}}